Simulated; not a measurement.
{"formula": "Rb2LaYTe4", "space_group": "P2/m", "property": "band gap", "method": {"name": "HSE06, without phonons or spin–orbit coupling, but for the values that name the coupling", "program": "dft", "known_error": "In our tests on 150 semiconductors to which it gave 1 to 4 eV, HSE06 missed the measured gap by 0.3 eV on average, and was up to about 1 eV too narrow in ionic ones."}, "notes": ["The change that spin–orbit coupling makes to the gap is from HSE06 made self-consistent with it.", "In our tests on 16 gaps under 4 eV, HSE06 with the coupling was 0.2 eV narrower than measured on average, and it can be 1 eV narrower in an ionic crystal.", "Coordinates of k are in the reciprocal axes of the conventional cell."], "structure": {"cell": {"a": 7.973, "b": 4.599, "c": 8.839, "beta": 107.45}, "sites": [["Rb", "1a", 0, 0, 0], ["Rb", "1e", 0.5, 0.5, 0], ["La", "1f", 0, 0.5, 0.5], ["Y", "1g", 0.5, 0, 0.5], ["Te", "2m", 0.2464, 0, 0.7082], ["Te", "2n", 0.2752, 0.5, 0.2964]], "relaxed_in": "r²SCAN+rVV10", "starting_structure": "a calculated one from the Alexandria database"}, "values": {"band_gap_eV": 2.08, "gap_type": "indirect, but nearly direct", "valence_top_at": "Γ", "conduction_bottom_at": "zone-boundary point k = (0.5, 0.5, −0.5)", "least_direct_gap_eV": 2.1, "least_direct_gap_at": "Γ", "band_gap_with_spin_orbit_eV": 1.78, "least_direct_gap_with_spin_orbit_eV": 1.8}, "ground_state": {"method": "r²SCAN+rVV10", "program": "dft", "energy_above_hull_meV_per_atom": 7, "band_gap_eV": 1.75, "band_gap_with_spin_orbit_eV": 1.49, "magnetic_order": "none"}, "run_times": {"this_property": ["HSE06 single point with band energies, 2 runs (8 atoms): 12 s (45 k-points, bands at 5 k-points) and 15 s (12 k-points, bands at 1 k-point) on 16 vCPUs.", "HSE06+SOC single point with band energies (8 atoms, 12 k-points, bands at 1 k-point): 86 s on 16 vCPUs (Intel Xeon).", "Together these used 30 vCPU-minutes."]}}